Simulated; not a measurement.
{"formula": "Ru2CrGe", "space_group": "Fm-3m", "property": "vacancy", "of": {"defect": "Cr vacancy", "charge": 0}, "method": {"name": "r²SCAN supercell, relaxed in a fixed cell", "program": "dft", "known_error": "In 25 pure metals the vacancy's energy was 0.3 eV from the measured one on average and up to 1.1 eV off, and five vacancies other than O's in compounds with a gap were 0.2 to 1.1 eV too low; no alloy or metallic compound was checked, and of magnetic compounds only two oxides, whose O vacancies were 0.3 and 0.9 eV too high."}, "notes": ["Only the neutral defect was calculated, though in a crystal with a gap a charged one may cost less.", "The remaining notes are on the crystal's structure and ground state.", "r²SCAN can choose the wrong magnetic order, or give one to a crystal that really has none."], "caution": "The crystal's structure or ground state is in some doubt; see the notes after the results.", "structure": {"cell": {"a": 5.964}, "sites": [["Ru", "8c", 0.25, 0.25, 0.25], ["Cr", "4a", 0, 0, 0], ["Ge", "4b", 0.5, 0.5, 0.5]], "relaxed_in": "r²SCAN", "starting_structure": "a calculated one from the Materials Project"}, "values": {"formation_energy_with_its_atom_put_in_its_element_eV": null, "element_as": null, "change_of_net_moment_muB": null}, "ground_state": {"method": "r²SCAN", "program": "dft", "energy_above_hull_meV_per_atom": 0, "magnetic_order": "antiferromagnetic"}, "notes_on_the_results": {"notes": ["Its energy isn't settled. The electrons or holes that it frees crowd the bands of so small a supercell, which can make its energy far too high. In a supercell of 80 atoms that repeats every 11.2 Å, the calculation gave 0.45 eV for the vacancy, against antiferromagnetic bcc Cr (space group Im-3m). That is after 2.06 eV was taken off, by an estimate, for electrons or holes that crowd the bands. The cell's net moment changed by 2.41 μB. A lone vacancy's energy in this crystal may be very different, so nothing here counts as a value. A learned potential (PET-OMat) gave DFT its first guess.", "The remaining notes are on the crystal's structure and ground state.", "Calculated moments can open a gap as narrow as this crystal's in one that is really a metal, as r²SCAN's do in TaSe₂, though a real gap may also be wider."]}, "run_times": {"this_property": ["The learned potential PET-OMat, relaxations of a supercell with a vacancy (79 atoms, 1 defect position): 31 s on 16 vCPUs (AMD EPYC).", "r²SCAN relaxation in a fixed cell, 2 runs (2×2×2 k-mesh, spin-polarised, 4 steps): 44 s (80 atoms) and 51 s (79 atoms) on 16 vCPUs (Intel Xeon).", "r²SCAN single point, 3 runs (79 atoms, spin-polarised): from 46 s (2×2×2 k-mesh) to 2.9 min (45 k-points) on 16 vCPUs (Intel Xeon), summing to 4.8 min.", "r²SCAN single point, 2 runs (16 atoms, spin-polarised): 26 s (40 k-points) and 71 s (225 k-points) on 4 vCPUs (Intel Xeon).", "Together these used 2.0 vCPU-hours.", "Its runs, timed or not, include those on the perfect crystal, but not any shared ones behind its element's energy."]}}